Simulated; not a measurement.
{"formula": "VCrC", "space_group": "P2_12_12", "property": "a calculation that gave no result", "of": {"calculation": "small strains"}, "method": {"name": "small strains, for the crystal as relaxed in r²SCAN", "program": "The DFT code for the ground state"}, "notes": ["The remaining notes are on the crystal's structure and ground state.", "r²SCAN puts the magnetic metals Cr, Fe and Co too low in energy beside many of their compounds, so one that has been made can seem unstable, most of all where that element is among its competing phases."], "caution": "The crystal's structure or ground state is in some doubt; see the notes after the results.", "structure": {"cell": {"a": 4.405, "b": 4.938, "c": 5.65}, "sites": [["V", "4c", 0.2324, 0.1768, 0.1405], ["Cr", "4c", 0.2437, 0.6739, 0.3669], ["C", "2a", 0, 0, 0.8712], ["C", "2b", 0, 0.5, 0.6179]], "relaxed_in": "r²SCAN", "starting_structure": "a calculated one from the Materials Project"}, "ground_state": {"method": "r²SCAN", "program": "dft", "energy_above_hull_meV_per_atom": 128, "magnetic_order": "antiferromagnetic", "kind_of_order_is_decided_in_this_method": false}, "notes_on_the_results": {"notes": ["A strained cell's electrons did not reach self-consistency.", "The remaining notes are on the crystal's structure and ground state.", "The magnetic order is undecided, since the lowest states are too close to rank with confidence. DFT often gives a metal weak moments that the real one lacks, so this one's may not be real."]}, "run_times": {"this_calculation": ["r²SCAN relaxation in a fixed cell for the elastic constants, 9 runs (24 atoms, 7×7×7 k-mesh, spin-polarised): from 4.8 min to 7.0 min (both of those: 5 steps) on 16 vCPUs, summing to 56 min.", "r²SCAN relaxation in a fixed cell for the elastic constants, with its SCF unconverged, 4 runs (24 atoms, 7×7×7 k-mesh, spin-polarised): 32 to 69 min each on 16 vCPUs (Intel Xeon), summing to 3.2 h.", "Together these used 66 vCPU-hours."]}}